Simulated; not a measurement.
{"material": "Cr(110) on IrSi(010) (MnP structure)", "family": "metal films on silicides and a germanide", "design": {"metal": "Cr(110)", "substrate": "IrSi(010)"}, "interface": "Cr(110) on IrSi(010) (MnP structure)", "metal_structure": "bcc", "model": "A clean film on a clean face, at 0 K. It is strained to a common cell with at least six of its atoms to a layer, and never to a smaller one or a multiple of that, even where the two lattices match, so it usually meets the face at many different sites. The work of adhesion is the work to part them, or twice the metal's surface energy if that is less. The contact angle follows from it by the Young–Dupré equation.", "method": "r²SCAN+rVV10 with PAW at 450 eV, in our DFT code. The learned potential PET-MAD searched for the face's reconstruction and the film's placing, and DFT relaxed the lowest that it found, with the ceramic's lower half held and the film's outer layers rigid. There is no dipole correction. Each material's crystal and surface energy, and an insulator's band edges, were calculated once beforehand, and aren't among this design's timed runs.", "check_against_measurements": {"summary": "No measurement of wetting was found for these crystals, so the values are unchecked. On insulating oxides and halides, the same method's changes were 0.73 J/m² off, against 0.84 for predicting none.", "properties": {}}, "known_limit": "The work to part is the strained film's, while the metal's surface energy is the unstrained one. The contact angle, the cap on the work of adhesion and any interface energy therefore mix the two, and may be biased where the strain changes the film's area by over 5%, as it does in this cell. The size of that bias wasn't calculated.", "warnings": ["This method makes chromium far too magnetic, with 2.4 to 2.8 μB inside test films and a lattice constant of 2.945 Å in our DFT code, and 2.7 μB and 2.950 Å for the crystal in VASP, against a measured 0.62 μB and 2.884 Å (as quoted by Harris-Lee et al. 2021, arXiv:2103.02532). Held nonmagnetic, in cells of other strains, its surface energy was a quarter higher, and its work to part about 0.1 J/m² higher on three oxides and 1.0 higher on one nitride. So its values needn't be real chromium's.", "The pair was screened for reactions by a potential with no spin, which can miss this metal's."], "work_of_adhesion_J_per_m2": 4.55, "work_to_part_J_per_m2": 4.55, "work_to_part_before_sides_relax_J_per_m2": 4.8, "work_to_part_by_PET_MAD_J_per_m2": 4.22, "given_back_as_sides_relax_J_per_m2": {"film": 0.04, "ceramic": 0.21}, "contact_angle_degrees": 63, "metal_surface_energy_J_per_m2": 3.13, "ceramic_surface_energy_mean_of_both_faces_J_per_m2": 2.35, "first_layer_above_highest_ceramic_atom_angstrom": 2.04, "first_layer_to_nearest_ceramic_atom": {"Cr–Ir": {"least_angstrom": 2.51, "mean_angstrom": 2.93, "film_atoms": 12, "film_atoms_near_the_least": 8, "near_means_within_angstrom": 0.35}, "Cr–Si": {"least_angstrom": 2.42, "mean_angstrom": 2.71, "film_atoms": 12, "film_atoms_near_the_least": 10, "near_means_within_angstrom": 0.35}}, "in_the_top_angstrom_of_a_cell_of_the_bare_face": "2 Si and 2 Ir", "area_angstrom2": 69.4, "film_principal_strains": [0.0032, -0.0601], "angle_as_laid_between_film_shortest_in_plane_bond_and_face_shortest_repeat_degrees": 56.5, "k_mesh": [5, 2, 1], "crystals": ["IrSi is indexed in Pnma, with a = 5.536 Å, b = 3.232 Å, c = 6.268 Å, as DFT relaxed it. It started from the Crystallography Open Database's entry 1527672, which PET-MAD relaxed first."], "structure_relaxed_by_PET_MAD": {"cell_angstrom": [[0.0, 5.536, 0.0], [-12.535, 0.0, 0.0], [0.0, 0.0, 27.092]], "elements": ["Ir", "Ir", "Ir", "Ir", "Si", "Si", "Si", "Si", "Ir", "Ir", "Ir", "Ir", "Si", "Si", "Si", "Si", "Ir", "Ir", "Ir", "Ir", "Si", "Si", "Si", "Si", "Ir", "Ir", "Ir", "Ir", "Si", "Si", "Si", "Si", "Ir", "Ir", "Ir", "Ir", "Si", "Si", "Si", "Si", "Ir", "Ir", "Ir", "Ir", "Si", "Si", "Si", "Si", "Cr", "Cr", "Cr", "Cr", "Cr", "Cr", "Cr", "Cr", "Cr", "Cr", "Cr", "Cr", "Cr", "Cr", "Cr", "Cr", "Cr", "Cr", "Cr", "Cr", "Cr", "Cr", "Cr", "Cr", "Cr", "Cr", "Cr", "Cr", "Cr", "Cr", "Cr", "Cr", "Cr", "Cr", "Cr", "Cr", "Cr", "Cr", "Cr", "Cr", "Cr", "Cr", "Cr", "Cr", "Cr", "Cr", "Cr", "Cr"], "positions_angstrom": [[-4.977, 0.095, 5.599], [-11.245, 0.095, 5.599], [-4.422, 2.863, 5.599], [-10.689, 2.863, 5.599], [-2.867, 1.04, 5.5], [-9.134, 1.04, 5.5], [-0.264, 3.808, 5.5], [-6.532, 3.808, 5.5], [-1.307, 0.009, 6.941], [-7.574, 0.009, 6.941], [-1.824, 2.778, 6.94], [-8.092, 2.778, 6.94], [-3.515, 4.532, 7.017], [-9.782, 4.532, 7.017], [-5.884, 1.764, 7.016], [-12.152, 1.764, 7.016], [-4.983, 0.01, 8.648], [-11.251, 0.01, 8.648], [-4.418, 2.778, 8.648], [-10.685, 2.778, 8.648], [-2.742, 1.004, 8.648], [-9.01, 1.004, 8.648], [-0.392, 3.772, 8.648], [-6.659, 3.772, 8.648], [-1.24, 5.538, 10.298], [-7.597, 5.537, 10.292], [-1.801, 2.772, 10.293], [-8.159, 2.768, 10.3], [-3.463, 4.529, 10.208], [-9.895, 4.503, 10.325], [-5.936, 1.76, 10.21], [-12.038, 1.738, 10.329], [-4.972, 5.578, 11.764], [-11.212, 5.458, 12.104], [-4.428, 2.811, 11.762], [-10.725, 2.69, 12.113], [-2.757, 1.026, 11.849], [-9.03, 0.974, 11.948], [-0.371, 3.74, 11.95], [-6.642, 3.793, 11.85], [-1.376, 5.437, 13.406], [-7.388, 5.524, 13.41], [-2.013, 2.756, 13.413], [-8.022, 2.669, 13.406], [-3.723, 4.551, 13.466], [-9.612, 4.496, 13.602], [-5.676, 1.782, 13.465], [-12.327, 1.724, 13.605], [-12.981, 5.936, 15.698], [-8.941, 5.941, 15.576], [-17.343, 5.713, 15.5], [-12.993, 8.711, 15.575], [-8.957, 8.704, 15.697], [-17.129, 8.48, 15.502], [-15.129, 7.116, 15.558], [-10.964, 7.394, 15.62], [-6.786, 7.188, 15.559], [-15.15, 4.423, 15.56], [-10.972, 4.625, 15.62], [-6.801, 4.347, 15.557], [-15.166, 5.84, 17.528], [-10.955, 5.899, 17.574], [-6.8, 5.838, 17.518], [-15.135, 8.606, 17.517], [-10.981, 8.666, 17.574], [-6.77, 8.608, 17.528], [-13.062, 7.281, 17.543], [-8.866, 7.273, 17.536], [-17.23, 7.218, 17.488], [-13.07, 4.505, 17.538], [-8.874, 4.514, 17.541], [-17.241, 4.449, 17.489], [-13.058, 5.867, 19.509], [-8.88, 5.867, 19.509], [-17.237, 5.867, 19.509], [-13.058, 8.635, 19.509], [-8.88, 8.635, 19.509], [-17.237, 8.635, 19.509], [-15.148, 7.251, 19.509], [-10.969, 7.251, 19.509], [-6.791, 7.251, 19.509], [-15.148, 4.483, 19.509], [-10.969, 4.483, 19.509], [-6.791, 4.483, 19.509], [-15.148, 5.867, 21.592], [-10.969, 5.867, 21.592], [-6.791, 5.867, 21.592], [-15.148, 8.635, 21.592], [-10.969, 8.635, 21.592], [-6.791, 8.635, 21.592], [-13.058, 7.251, 21.592], [-8.88, 7.251, 21.592], [-17.237, 7.251, 21.592], [-13.058, 4.483, 21.592], [-8.88, 4.483, 21.592], [-17.237, 4.483, 21.592]]}, "structure_relaxed_by_DFT": {"cell_angstrom": [[0.0, 5.536, 0.0], [-12.535, 0.0, 0.0], [0.0, 0.0, 27.092]], "elements": ["Ir", "Ir", "Ir", "Ir", "Si", "Si", "Si", "Si", "Ir", "Ir", "Ir", "Ir", "Si", "Si", "Si", "Si", "Ir", "Ir", "Ir", "Ir", "Si", "Si", "Si", "Si", "Ir", "Ir", "Ir", "Ir", "Si", "Si", "Si", "Si", "Ir", "Ir", "Ir", "Ir", "Si", "Si", "Si", "Si", "Ir", "Ir", "Ir", "Ir", "Si", "Si", "Si", "Si", "Cr", "Cr", "Cr", "Cr", "Cr", "Cr", "Cr", "Cr", "Cr", "Cr", "Cr", "Cr", "Cr", "Cr", "Cr", "Cr", "Cr", "Cr", "Cr", "Cr", "Cr", "Cr", "Cr", "Cr", "Cr", "Cr", "Cr", "Cr", "Cr", "Cr", "Cr", "Cr", "Cr", "Cr", "Cr", "Cr", "Cr", "Cr", "Cr", "Cr", "Cr", "Cr", "Cr", "Cr", "Cr", "Cr", "Cr", "Cr"], "positions_angstrom": [[-4.977, 0.095, 5.599], [-11.245, 0.095, 5.599], [-4.422, 2.863, 5.599], [-10.689, 2.863, 5.599], [-2.867, 1.04, 5.5], [-9.134, 1.04, 5.5], [-0.264, 3.808, 5.5], [-6.532, 3.808, 5.5], [-1.307, 0.009, 6.941], [-7.574, 0.009, 6.941], [-1.824, 2.778, 6.94], [-8.092, 2.778, 6.94], [-3.515, 4.532, 7.017], [-9.782, 4.532, 7.017], [-5.884, 1.764, 7.016], [-12.152, 1.764, 7.016], [-4.983, 0.01, 8.648], [-11.251, 0.01, 8.648], [-4.418, 2.778, 8.648], [-10.685, 2.778, 8.648], [-2.742, 1.004, 8.648], [-9.01, 1.004, 8.648], [-0.392, 3.772, 8.648], [-6.659, 3.772, 8.648], [-1.238, 5.514, 10.271], [-7.57, 5.51, 10.268], [-1.83, 2.741, 10.268], [-8.162, 2.746, 10.271], [-3.461, 4.528, 10.193], [-9.852, 4.507, 10.277], [-5.94, 1.76, 10.193], [-12.084, 1.739, 10.277], [-4.984, 5.579, 11.738], [-11.221, 5.48, 12.004], [-4.417, 2.81, 11.738], [-10.716, 2.713, 12.004], [-2.769, 1.004, 11.833], [-9.045, 0.973, 11.896], [-0.356, 3.741, 11.896], [-6.632, 3.772, 11.833], [-1.344, 5.422, 13.352], [-7.417, 5.512, 13.324], [-1.984, 2.744, 13.324], [-8.058, 2.654, 13.352], [-3.663, 4.529, 13.396], [-9.642, 4.48, 13.511], [-5.738, 1.761, 13.396], [-12.295, 1.712, 13.511], [-12.999, 5.939, 15.648], [-8.914, 5.916, 15.539], [-17.268, 5.806, 15.457], [-13.022, 8.684, 15.539], [-8.937, 8.707, 15.648], [-17.203, 8.574, 15.457], [-15.15, 7.194, 15.546], [-10.929, 7.364, 15.58], [-6.819, 7.25, 15.558], [-15.117, 4.482, 15.558], [-11.007, 4.596, 15.58], [-6.787, 4.426, 15.546], [-15.153, 5.86, 17.644], [-10.961, 5.92, 17.666], [-6.789, 5.864, 17.629], [-15.148, 8.632, 17.629], [-10.976, 8.688, 17.666], [-6.783, 8.628, 17.644], [-13.053, 7.292, 17.662], [-8.872, 7.284, 17.655], [-17.24, 7.235, 17.619], [-13.064, 4.516, 17.655], [-8.883, 4.524, 17.662], [-17.231, 4.467, 17.619], [-13.057, 5.883, 19.746], [-8.879, 5.883, 19.746], [-17.236, 5.883, 19.746], [-13.057, 8.651, 19.746], [-8.879, 8.651, 19.746], [-17.236, 8.651, 19.746], [-15.146, 7.267, 19.746], [-10.968, 7.267, 19.746], [-6.79, 7.267, 19.746], [-15.146, 4.499, 19.746], [-10.968, 4.499, 19.746], [-6.79, 4.499, 19.746], [-15.146, 5.883, 21.829], [-10.968, 5.883, 21.829], [-6.79, 5.883, 21.829], [-15.146, 8.651, 21.829], [-10.968, 8.651, 21.829], [-6.79, 8.651, 21.829], [-13.057, 7.267, 21.829], [-8.879, 7.267, 21.829], [-17.236, 7.267, 21.829], [-13.057, 4.499, 21.829], [-8.879, 4.499, 21.829], [-17.236, 4.499, 21.829]]}, "run_times": ["search of a film's placings with PET-MAD (96 atoms): 51 s on 16 vCPUs (AMD EPYC).", "r²SCAN+rVV10 relaxation of a slab in our DFT code, 6 runs (48 to 96 atoms): 51 to 1,400 s each on 16 vCPUs (AMD EPYC, Intel Xeon)."]}